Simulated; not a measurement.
{"formula": "HgCd2Te3", "space_group": "Cmc2_1", "property": "refractive index and optical absorption", "method": {"name": "r²SCAN+rVV10 by independent particles, moved to HSE06's gap, without excitons, local fields, phonons or spin–orbit coupling", "program": "dft", "known_error": "In our tests on 54 crystals with direct gaps over 1.2 eV, it missed the refractive index measured below the gap by 3% on average, while Abbe numbers were about a quarter too high, and absorption near the edge was often only half the measured."}, "notes": ["If p, d or f levels of Hg and Te form a band edge, spin–orbit coupling mixes them, which can shrink the spread between polarisations.", "The onsets share the error of HSE06's gap. In our tests on 150 semiconductors to which it gave 1 to 4 eV, HSE06 missed the measured gap by 0.3 eV on average, and was up to about 1 eV too narrow in ionic ones.", "The remaining notes are on the crystal's structure and ground state.", "The ground state's two gaps alone don't show whether spin–orbit coupling has inverted the bands.", "Without spin–orbit coupling, a narrow gap in r²SCAN+rVV10 of a compound of Sb, Te, Hg or Tl can be too wide as well as too narrow.", "With spin–orbit coupling a gap in r²SCAN+rVV10 is usually too narrow, unless the bands are inverted, so it needn't be nearer the real one than the gap without."], "caution": "Some of these results are doubtful; see the notes after them.", "values": {"refractive_index_at_long_wavelengths": 2.86, "electronic_permittivity": 8.21, "refractive_index_at_589_nm": 3.13, "refractive_index_at_589_nm_by_polarisation": {"along a": 3.12, "along b": 3.13, "along c": 3.15}, "birefringence_at_long_wavelengths": 0.015, "birefringence_at_589_nm": 0.03, "abbe_number": null, "onset_of_direct_absorption_at_1_per_μm_eV": 1.12, "onset_above_band_gap_eV": 0.05, "onset_of_direct_absorption_at_10_per_μm_eV": 2.49, "direct_absorption_at_589_nm_per_μm": 7.0, "efficiency_of_an_ideal_solar_cell_0.5_μm_thick_by_direct_absorption_percent": 30.1}, "structure": {"cell": {"a": 13.802, "b": 7.971, "c": 7.563}, "sites": [["Hg", "4a", 0, 0.1668, 0], ["Cd", "8b", 0.1669, 0.3333, 0.4988], ["Te", "4a", 0, 0.167, 0.374], ["Te", "8b", 0.1669, 0.3338, 0.8723]], "relaxed_in": "r²SCAN+rVV10", "starting_structure": "a calculated one from the Open Quantum Materials Database"}, "ground_state": {"method": "r²SCAN+rVV10", "program": "dft", "energy_above_hull_meV_per_atom": 8, "magnetic_order": "none"}, "notes_on_the_results": {"notes": ["Every transition is moved up by 0.40 eV, which makes the least direct gap 1.06 eV, as in HSE06. That is also its band gap.", "The transition across r²SCAN+rVV10's least direct gap, at Γ, is allowed: its Kane energy 2|p|²/m is 7.31 eV, as a mean over polarisations (11 along a, 11 along b and 0.00 along c). That is summed over the 2 transitions within about 0.03 eV of the lowest. Another strong transition lies only 0.09 eV higher, and isn't counted.", "Some polarisation reaches 1 per μm at 1.09 eV, and at 1.18 eV all of them do, a spread of 0.09 eV. By axis, it is first reached at 1.09 eV along a, 1.09 eV along b and 1.18 eV along c.", "Up to 8 eV, the mean ε₂, smoothed, has peaks of 10 at 3.8 eV, 11 at 4.5 eV and 12 at 5.9 eV.", "Light of 589 nm lies above the direct gap, so the index there is the real part of a complex one, which we haven't tested and which can change fast with the wavelength. The mean index rises by 0.2445 from 656 to 486 nm, for an Abbe number of 8.7, which doesn't count, since the crystal absorbs at or near those wavelengths.", "Sunlight (AM1.5G) offers 45.2 mA/cm² above the band gap of 1.06 eV, of which a film 500 nm thick on a mirror, with no reflection at its front, absorbs 42.6. With only the radiative loss of a perfect absorber with that gap, a film's efficiency would be 30.1%.", "Spin–orbit coupling, which is left out, narrows the least direct gap by 0.30 eV, and may move the onsets by as much. The absorption at 589 nm could then be much stronger. A solar cell's efficiency could be far from this one."]}, "run_times": {"this_property": ["HSE06 single point with band energies (12 atoms, 36 k-points, bands at 1 k-point): 61 s on 16 vCPUs (AMD EPYC).", "r²SCAN+rVV10 single point with independent-particle optics, 2 runs (12 atoms, 96 k-points): 93 s (1 k-point for the optics, 21 empty bands) and 21 min (72 empty bands) on 4 vCPUs (AMD EPYC).", "Together these used 1.8 vCPU-hours."]}}